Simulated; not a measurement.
{"formula": "Y3Co2Ga3", "space_group": "Cmcm", "property": "magnetic ground state among collinear orders", "method": {"name": "r²SCAN", "program": "dft", "known_error": "On metals of V to Ni other than oxides and halides in our tests, it told rightly whether a magnet has a net moment or is an antiferromagnet in 82 of 96, made strong magnets' net moments 14% too large on average, and gave moments to 13 of 22 that have no magnetic order. Its competing phases and elements may have used any of our builds. Put on one zero, their energies agreed within 0.13 meV per atom in nine of ten, but about one magnetic run in fifty ended in another state."}, "notes": ["The moments are spins alone, and a site's is that within a sphere whose radius is about 0.4 of its atom's shortest bond.", "A label such as Y1 counts that element's sites, in the structure's order.", "r²SCAN puts the magnetic metals Cr, Fe and Co too low in energy beside many of their compounds, so one that has been made can seem unstable, most of all where that element is among its competing phases.", "Plain r²SCAN's moments in the antiferromagnetic metals that we tested were about right where the measured ones are large, but 1 to 2 μB too high where those are about 2 μB or less. Plain r²SCAN also gives moments, small or large, to many metals that have no magnetic order."], "caution": "Some of these results are doubtful; see the notes after them.", "values": {"magnetic_order": "antiferromagnetic", "kind_of_order_is_decided_in_this_method": true, "net_moment_μB_per_formula_unit": 0.0, "site_moments_μB": {"Y1": [0.03, -0.03], "Y2": [0.05, -0.05], "Co": [1.48, -1.48]}, "list_of_orders": [{"order": "the ground state's order (spins opposed in half of the Co–Co pairs at 3.40 Å, none at 4.60 Å and none at 5.01 Å)", "energy_meV_per_magnetic_atom": -35}, {"order": "spins opposed in half of the Co–Co pairs at 3.40 Å, none at 4.60 Å and all at 5.01 Å", "energy_meV_per_magnetic_atom": -35}, {"order": "spins opposed in none of the Co–Co pairs at 3.40 Å, all at 4.60 Å and none at 5.01 Å", "energy_meV_per_magnetic_atom": -28}, {"order": "spins opposed in half of the Co–Co pairs at 3.40 Å, all at 4.60 Å and none at 5.01 Å", "energy_meV_per_magnetic_atom": -15.8}, {"order": "spins opposed in all of the Co–Co pairs at 3.40 Å, all at 4.60 Å and all at 5.01 Å", "energy_meV_per_magnetic_atom": -1.2}, {"order": "parallel spins", "energy_meV_per_magnetic_atom": 0}]}, "structure": {"cell": {"a": 4.309, "b": 10.259, "c": 14.217}, "sites": [["Y", "4c", 0, 0.116, 0.25], ["Y", "8f", 0, 0.4069, 0.1068], ["Co", "8f", 0, 0.2882, 0.5876], ["Ga", "4c", 0, 0.8145, 0.25], ["Ga", "8f", 0, 0.1196, 0.0411]], "relaxed_in": "r²SCAN", "starting_structure": "a calculated one from the Alexandria database"}, "ground_state": {"method": "r²SCAN", "program": "dft", "energy_above_hull_meV_per_atom": 63}, "notes_on_the_results": {"notes": ["By their coarse meshes of k-points, the list's energies can be several meV off.", "Spins are opposed in half of the Co–Co pairs at 3.39 Å and in all at 4.31 Å. The spins form (110) layers 1.7 to 2.3 Å apart, two up and two down.", "This is the lowest state found from 14 collinear starts. The list's distances and energies, per Co, are from rougher runs with fewer k-points, on the structure relaxed from parallel spins. With the two compared states relaxed and with the full k-points, this state lies 39 meV per Co below parallel spins. The list leaves out further states, from −13.2 up.", "By our own fit to the orders' energies, the couplings compete. So a non-collinear order, which this search leaves out, is likely to be lower.", "In its magnetic order, a distortion shifts atoms by up to 0.03 Å, which is averaged out in the structure that is given."]}}